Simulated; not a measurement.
{"formula": "NiCl2", "space_group": "R-3m", "property": "relaxed structure and ground state", "method": {"name": "vdW-DF3-opt2", "program": "VASP 6.6.1", "in_general": "The crystal is relaxed with density functional theory in VASP, a plane-wave PAW code, using vdW-DF3-opt2, a nonlocal van der Waals functional, with spin. DFT starts from a learned potential's guess (PET-MAD or PET-OMat) where that lies near the starting structure, and from the starting structure too where the guess goes far. A few collinear magnetic orders are tried wherever a moment survives, and the relaxation keeps the starting symmetry unless such an order lowers it. All this is at 0 K, for perfectly ordered crystals, without zero-point energy, spin–orbit coupling or a Hubbard U. VASP gives the energies, forces and stresses, and our own optimiser moves the atoms and the cell, with the stress corrected for the finite cutoff.", "caveats": ["This functional's exchange is a GGA's, which makes a magnetic insulator's gap far too narrow, or closes it. In our test rev-vdW-DF2 gave NiCl₂ 1.0 eV, where HSE06 gave 4.2."]}, "notes": ["This functional's exchange is a GGA's, which makes a magnetic insulator's gap far too narrow, or closes it. In our test rev-vdW-DF2 gave NiCl₂ 1.0 eV, where HSE06 gave 4.2."], "values": {"volume_Å3_per_atom": 19.23, "density_g_per_cm3": 3.73, "formation_energy_eV_per_atom": -0.801, "band_gap_eV": 1.04, "least_direct_gap_eV": 1.23, "magnetic_order": "antiferromagnetic", "net_spin_moment_μB_per_formula_unit": 0.0, "largest_atomic_spin_moment_μB": 1.44}, "structure": {"cell": {"a": 3.448, "c": 16.809}, "sites": [["Ni", "3a", 0, 0, 0], ["Cl", "6c", 0, 0, 0.2555]], "relaxed_in": "vdW-DF3-opt2", "starting_structure": "a measured one from the Crystallography Open Database", "before_relaxation": {"space_group": "R-3m", "cell": {"a": 3.483, "c": 17.4}, "sites": [["Ni", "3a", 0, 0, 0], ["Cl", "6c", 0, 0, 0.2551]]}}, "measured": ["Measured at an unlisted temperature: a = 3.483 Å and c = 17.400 Å (Ferrari et al., Acta Crystallographica 16, 846, 1963; COD 2310380). The relaxed volume is 5.3% smaller. In the measured cell, the relaxed fractional coordinates put every atom within 0.01 Å of its measured place."], "notes_on_the_results": {"notes": ["Relaxed NiCl₂: space group R-3m, 3 atoms in the primitive cell, 19.23 Å³ per atom, 3.73 g/cm³", "Neighbours: Ni has 6 Cl at 2.38 Å [NiCl₆ octahedron]. Cl has 3 Ni at 2.38 Å. The shortest Ni–Ni distance is 3.45 Å.", "The strongest bonds, judged by their lengths, form layers, and the shortest contact between those is Cl–Cl at 3.59 Å.", "Formation energy: −0.801 eV per atom, from ferromagnetic fcc Ni (space group Fm-3m) and Cl₂ molecules.", "Magnetism: antiferromagnetic, with no net moment. Spins are parallel out to 3.45 Å, and opposed in all of the Ni–Ni pairs at 5.95 Å and in none at 5.97 Å. The spins form alternating (001) layers, 5.6 Å apart. The moments within atomic spheres, whose radii are about 0.4 of each atom's shortest bond and so grow with it, are Ni ±1.44, Cl ±0.22 μB.", "This is the lowest state found from eight collinear starts. On the structure relaxed from parallel spins, rougher runs with fewer k-points give the states these energies in meV per Ni, by the share of Ni–Ni pairs that are opposed: this order (none at 3.45 Å and half at 5.98 Å), −7.0; parallel, 0; 1/3 at 3.45 Å and 5/12 at 5.98 Å, +2.7; 2/3 at 3.45 Å and 1/3 at 5.98 Å, +18.1. With each relaxed and with the full k-points, this state lies 7.7 meV per Ni below parallel spins. The list leaves out further states, from +21 up.", "Band gap (vdW-DF3-opt2): 1.04 eV, indirect. The least direct gap is 1.23 eV. That is in the zone of the magnetic cell, which is twice as large as the crystal's primitive cell and folds its bands."]}, "run_times": {"this_calculation": ["VASP, vdW-DF3-opt2 single point, 12 runs: from 15 s (3 atoms, 196 k-points, light settings) to 2.5 min (12 atoms, 64 k-points, spin-polarised, light settings) on 16 vCPUs, summing to 11 min.", "The learned potential PET-OMat, finite-difference Hessian to precondition DFT's relaxation, 5 runs: from 9 s to 14 s (both of those: 3 atoms) on 4 vCPUs (AMD EPYC), summing to 60 s.", "VASP, vdW-DF3-opt2 relaxation, 5 runs (spin-polarised): from 89 s (3 atoms, 196 k-points, 3 steps) to 3.0 min (6 atoms, 196 k-points, 3 steps) on 16 vCPUs (AMD EPYC), summing to 11 min.", "VASP, vdW-DF3-opt2 single point with band energies (6 atoms, 196 k-points, bands at 122 k-points, spin-polarised): 2.0 min on 16 vCPUs (AMD EPYC).", "Together these used 6.4 vCPU-hours."]}}